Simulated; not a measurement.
{"material": "amorphous Ga₀.₉B₀.₁O₁.₅ on 4H-SiC", "family": "amorphous insulators on GaN and silicon carbide", "design": {"channel": "4H-SiC", "host": "Ga", "guest": "B", "share": 0.1, "nitrogen": 0}, "what": "one cell of amorphous Ga₀.₉B₀.₁O₁.₅", "formula": "Ga45B5O75", "method": "Quenched from the melt with the learned potential PET-MAD, which also gave the vibrations, and relaxed with its cell in r²SCAN (our DFT code). The gap with vibrations is from one snapshot, so its difference from the gap at rest is noisy. A gap is at Γ. It passes over one filled level for every 20 anions, and up to as many empty ones that are spread over fewer than ten atoms. The optical permittivity is from r²SCAN in VASP.", "check_against_measurements": {"summary": "Barriers for holes were compared with 18 photoemission values from three groups, mostly of simple oxides on GaN. A change of insulator within one group's values was 0.63 eV off, against 1.03 eV for predicting no change, but among the metal oxides alone it was hardly better than predicting no change. Barriers for electrons failed the same check (1.6 eV off, no better than no change), and oxynitrides, the interface's own dipole and the other properties are unchecked.", "properties": {"barrier for holes": {"bar": "missed, with an error in a change of 0.63 eV, where 0.5 was allowed and predicting no change gives 1.03", "least_change_taken_as_resolved": "0.65 eV"}}, "failed": {"barrier for electrons": "an error in a change of 1.63 eV, against a bar of 0.50 and 1.60 for predicting no change"}}, "known_limit": "Against 12 measured cases on GaN and SiC, ten of this method's conduction edges were within about 0.8 eV, as often high as low. MgO's was about 3 eV too low, and that of an oxide of Al and Ti 1.5 eV too high. So a change in the barrier for electrons between insulators was no better than predicting none.", "caveats": ["By our own rule, a cell is partly crystallised if its cations' strongest Bragg peak is over half a perfect crystal's. Glassy ones have 0.15 to 0.4 of it, and some lie between.", "The hybrid's gaps of these glasses can miss those of real films by about 2 eV either way. Silica's is 9.9 eV against a measured 8.9 (Afanas'ev and Stesmans, 2000), and MgO's barriers on GaN are 2.3 eV for holes and 0.1 for electrons, against a measured 1.2 and 2.8 (Supardan and colleagues, 2019)."], "quench_ps": 14.7, "partly_crystallised": false, "density_g_cm3": 4.762, "optical_permittivity_zz": 3.35, "gap_ev": {"r2scan": 2.719, "hse06": 3.877, "dielectric_dependent_pbe0": 5.106, "dielectric_dependent_pbe0_with_vibrations": 4.915}, "cations": {"B": {"anions_around": 3.2, "median_bond_angstrom": 1.393}, "Ga": {"anions_around": 4.444, "median_bond_angstrom": 1.887}}, "largest_force_left_ev_angstrom": 0.038, "structure_from_learned_potential": {"lattice_angstrom": [[11.51, 0.0, 0.0], [0.0, 11.51, 0.0], [0.0, 0.0, 11.51]], "sites_fractional": [["B", 0.3649, 0.7916, 0.8249], ["O", 0.5796, 0.0937, 0.3751], ["O", 0.1938, 0.7571, 0.4738], ["O", 0.5755, 0.7894, 0.9421], ["Ga", 0.5621, 0.6854, 0.3225], ["O", 0.3812, 0.6806, 0.8552], ["O", 0.6286, 0.2681, 0.8437], ["Ga", 0.291, 0.3281, 0.8496], ["O", 0.1194, 0.3294, 0.3979], ["Ga", 0.724, 0.4644, 0.3408], ["Ga", 0.3501, 0.7653, 0.4534], ["O", 0.8584, 0.6173, 0.7893], ["O", 0.8461, 0.2486, 0.6824], ["B", 0.5852, 0.1488, 0.4813], ["O", 0.7416, 0.0588, 0.7103], ["Ga", 0.1387, 0.486, 0.3867], ["O", 0.5161, 0.4905, 0.9124], ["O", 0.3241, 0.7794, 0.1169], ["O", 0.277, 0.0277, 0.0743], ["O", 0.5726, 0.5277, 0.3676], ["O", 0.8373, 0.1049, 0.2802], ["Ga", 0.7633, 0.3524, 0.5981], ["O", 0.4481, 0.1602, 0.174], ["Ga", 0.5821, 0.257, 0.2036], ["O", 0.9323, 0.1635, 0.4724], ["Ga", 0.8637, 0.1519, 0.1302], ["O", 0.4003, 0.7369, 0.3001], ["O", 0.3841, 0.2588, 0.7416], ["Ga", 0.0836, 0.2904, 0.2382], ["O", 0.8183, 0.3889, 0.4536], ["Ga", 0.4433, 0.0256, 0.0869], ["Ga", 0.8466, 0.1015, 0.5972], ["O", 0.457, 0.9156, 0.2113], ["Ga", 0.2587, 0.4705, 0.6186], ["Ga", 0.0112, 0.295, 0.9502], ["O", 0.7117, 0.3125, 0.2804], ["Ga", 0.4462, 0.9647, 0.6244], ["Ga", 0.117, 0.182, 0.4597], ["O", 0.742, 0.0779, 0.9261], ["O", 0.1103, 0.6675, 0.7861], ["Ga", 0.424, 0.4544, 0.3911], ["Ga", 0.2249, 0.8758, 0.0404], ["Ga", 0.1512, 0.5516, 0.8863], ["O", 0.4106, 0.9173, 0.4742], ["O", 0.008, 0.7656, 0.6247], ["Ga", 0.7708, 0.6335, 0.1251], ["O", 0.7013, 0.1666, 0.1044], ["Ga", 0.9403, 0.8709, 0.1155], ["O", 0.6922, 0.2019, 0.5076], ["Ga", 0.054, 0.5802, 0.1395], ["O", 0.464, 0.3166, 0.321], ["O", 0.1857, 0.5752, 0.0408], ["O", 0.134, 0.6812, 0.2435], ["O", 0.4982, 0.1452, 0.5613], ["Ga", 0.6566, 0.4001, 0.9459], ["O", 0.9306, 0.0243, 0.0591], ["Ga", 0.1435, 0.6764, 0.6107], ["O", 0.2851, 0.1587, 0.4364], ["B", 0.6814, 0.0801, 0.0229], ["O", 0.403, 0.1067, 0.9251], ["O", 0.3189, 0.0492, 0.6739], ["O", 0.2314, 0.4534, 0.7798], ["Ga", 0.5194, 0.9487, 0.3595], ["O", 0.6925, 0.4596, 0.6778], ["B", 0.6419, 0.0029, 0.6982], ["O", 0.9794, 0.0336, 0.6641], ["Ga", 0.8057, 0.2311, 0.3848], ["Ga", 0.7315, 0.6113, 0.6808], ["O", 0.0775, 0.958, 0.4474], ["O", 0.2367, 0.262, 0.1867], ["O", 0.7224, 0.5538, 0.9846], ["O", 0.9272, 0.6096, 0.0529], ["O", 0.1707, 0.245, 0.9265], ["O", 0.8172, 0.3531, 0.9216], ["O", 0.6291, 0.8302, 0.376], ["O", 0.12, 0.5253, 0.5452], ["O", 0.7999, 0.801, 0.0974], ["O", 0.6178, 0.7001, 0.1713], ["O", 0.9848, 0.8809, 0.2675], ["O", 0.6018, 0.9926, 0.0568], ["O", 0.4019, 0.8264, 0.7137], ["Ga", 0.453, 0.6754, 0.6602], ["Ga", 0.5428, 0.6462, 0.8962], ["O", 0.0718, 0.859, 0.0176], ["Ga", 0.2765, 0.1945, 0.0463], ["Ga", 0.9647, 0.0279, 0.3466], ["Ga", 0.0734, 0.1394, 0.7352], ["O", 0.9603, 0.1681, 0.8591], ["O", 0.0759, 0.1372, 0.3011], ["O", 0.1376, 0.031, 0.839], ["Ga", 0.128, 0.83, 0.3364], ["Ga", 0.4474, 0.445, 0.0522], ["O", 0.914, 0.8731, 0.842], ["O", 0.0227, 0.4485, 0.9045], ["O", 0.4775, 0.6845, 0.5039], ["O", 0.9766, 0.2658, 0.1074], ["O", 0.8049, 0.5704, 0.2644], ["O", 0.8392, 0.9469, 0.5022], ["O", 0.3066, 0.8737, 0.8912], ["O", 0.3632, 0.3255, 0.9902], ["O", 0.2618, 0.893, 0.28], ["Ga", 0.8723, 0.5183, 0.9209], ["Ga", 0.2849, 0.6263, 0.19], ["O", 0.0632, 0.4581, 0.2412], ["O", 0.7676, 0.7002, 0.5588], ["Ga", 0.6409, 0.8296, 0.0747], ["O", 0.6157, 0.9227, 0.6113], ["Ga", 0.3398, 0.2055, 0.5869], ["O", 0.5424, 0.0304, 0.7592], ["Ga", 0.5048, 0.178, 0.8151], ["Ga", 0.9868, 0.9079, 0.5664], ["Ga", 0.2962, 0.0231, 0.829], ["B", 0.3561, 0.8359, 0.2267], ["O", 0.2889, 0.5326, 0.3508], ["O", 0.4117, 0.5415, 0.1629], ["O", 0.3015, 0.624, 0.6354], ["O", 0.1568, 0.2143, 0.6213], ["O", 0.3582, 0.3801, 0.5352], ["Ga", 0.7871, 0.206, 0.8316], ["O", 0.5875, 0.6568, 0.7396], ["Ga", 0.9636, 0.7397, 0.7825], ["O", 0.5834, 0.3671, 0.0885], ["Ga", 0.7185, 0.8379, 0.5116], ["Ga", 0.9969, 0.9849, 0.9127], ["Ga", 0.3438, 0.2125, 0.2985]]}, "structure_after_r2scan": {"lattice_angstrom": [[11.287, 0.038, 0.158], [0.038, 11.73, -0.128], [0.158, -0.128, 11.571]], "sites_fractional": [["B", 0.3638, 0.7939, 0.8221], ["O", 0.5752, 0.0799, 0.3692], ["O", 0.1837, 0.7495, 0.4663], ["O", 0.5847, 0.7717, 0.9405], ["Ga", 0.5614, 0.6786, 0.3296], ["O", 0.3726, 0.6851, 0.8559], ["O", 0.6266, 0.2711, 0.8446], ["Ga", 0.2796, 0.331, 0.8462], ["O", 0.1121, 0.3345, 0.3954], ["Ga", 0.7285, 0.4579, 0.34], ["Ga", 0.3427, 0.7502, 0.4443], ["O", 0.852, 0.6638, 0.8123], ["O", 0.8465, 0.2449, 0.6837], ["B", 0.5856, 0.1309, 0.4765], ["O", 0.738, 0.0618, 0.7121], ["Ga", 0.1442, 0.4864, 0.3868], ["O", 0.5262, 0.4902, 0.9225], ["O", 0.3323, 0.7822, 0.1043], ["O", 0.274, 0.0288, 0.0799], ["O", 0.5761, 0.5207, 0.3673], ["O", 0.8425, 0.1035, 0.2833], ["Ga", 0.8065, 0.3734, 0.6156], ["O", 0.4502, 0.1567, 0.1769], ["Ga", 0.5849, 0.2525, 0.2054], ["O", 0.9366, 0.1695, 0.4742], ["Ga", 0.8601, 0.1544, 0.1348], ["O", 0.3994, 0.7323, 0.2916], ["O", 0.3765, 0.2538, 0.7415], ["Ga", 0.0839, 0.2922, 0.2356], ["O", 0.8094, 0.3845, 0.4612], ["Ga", 0.4392, 0.0228, 0.0972], ["Ga", 0.8411, 0.102, 0.5918], ["O", 0.4632, 0.9068, 0.2089], ["Ga", 0.2583, 0.4739, 0.6122], ["Ga", 0.9882, 0.3036, 0.9518], ["O", 0.7194, 0.3072, 0.2803], ["Ga", 0.4407, 0.9628, 0.616], ["Ga", 0.1105, 0.1925, 0.4598], ["O", 0.7378, 0.0723, 0.9267], ["O", 0.1065, 0.6721, 0.7844], ["Ga", 0.4287, 0.4455, 0.399], ["Ga", 0.2252, 0.8824, 0.0394], ["Ga", 0.1471, 0.5557, 0.8773], ["O", 0.4048, 0.9028, 0.4713], ["O", 0.0101, 0.7788, 0.6305], ["Ga", 0.7721, 0.6356, 0.1354], ["O", 0.6953, 0.1505, 0.1122], ["Ga", 0.9379, 0.8696, 0.1031], ["O", 0.6956, 0.175, 0.5034], ["Ga", 0.0538, 0.5798, 0.1431], ["O", 0.4654, 0.3119, 0.3218], ["O", 0.1832, 0.5764, 0.0301], ["O", 0.1424, 0.6796, 0.2356], ["O", 0.4938, 0.1313, 0.5565], ["Ga", 0.6694, 0.3942, 0.955], ["O", 0.9326, 0.0278, 0.0652], ["Ga", 0.1368, 0.6761, 0.6073], ["O", 0.2813, 0.1642, 0.435], ["B", 0.6767, 0.0696, 0.0242], ["O", 0.391, 0.1147, 0.9266], ["O", 0.3109, 0.0445, 0.6692], ["O", 0.2305, 0.4568, 0.7747], ["Ga", 0.5184, 0.9367, 0.3586], ["O", 0.7681, 0.4791, 0.7175], ["B", 0.6351, 0.0082, 0.7018], ["O", 0.982, 0.0381, 0.6545], ["Ga", 0.8049, 0.226, 0.3899], ["Ga", 0.7423, 0.6299, 0.6948], ["O", 0.0761, 0.9509, 0.4346], ["O", 0.2403, 0.2635, 0.1819], ["O", 0.7404, 0.5363, 0.0005], ["O", 0.9336, 0.6332, 0.0608], ["O", 0.1576, 0.2596, 0.9319], ["O", 0.8193, 0.3191, 0.9374], ["O", 0.6333, 0.8236, 0.3772], ["O", 0.1118, 0.5252, 0.5489], ["O", 0.7919, 0.8041, 0.1037], ["O", 0.6149, 0.6908, 0.1748], ["O", 0.9885, 0.8805, 0.2527], ["O", 0.5938, 0.9831, 0.0484], ["O", 0.406, 0.8231, 0.7114], ["Ga", 0.4541, 0.6775, 0.649], ["Ga", 0.5297, 0.6399, 0.8897], ["O", 0.0739, 0.8573, 0.0079], ["Ga", 0.2741, 0.1979, 0.0368], ["Ga", 0.9775, 0.0263, 0.3301], ["Ga", 0.0745, 0.1383, 0.7313], ["O", 0.959, 0.1646, 0.8571], ["O", 0.0835, 0.1412, 0.2987], ["O", 0.1403, 0.0409, 0.8404], ["Ga", 0.1258, 0.8242, 0.3282], ["Ga", 0.4472, 0.4376, 0.054], ["O", 0.912, 0.8969, 0.8468], ["O", 0.0108, 0.459, 0.9028], ["O", 0.4802, 0.683, 0.4933], ["O", 0.9729, 0.2684, 0.1135], ["O", 0.8116, 0.5643, 0.2669], ["O", 0.8368, 0.9476, 0.5051], ["O", 0.3102, 0.8801, 0.8884], ["O", 0.3628, 0.3274, 0.98], ["O", 0.2612, 0.8878, 0.2711], ["Ga", 0.8801, 0.5551, 0.9218], ["Ga", 0.2847, 0.6358, 0.1511], ["O", 0.0726, 0.4611, 0.2394], ["O", 0.7636, 0.7055, 0.5643], ["Ga", 0.631, 0.8209, 0.0772], ["O", 0.6113, 0.9268, 0.6144], ["Ga", 0.3377, 0.2044, 0.5861], ["O", 0.5337, 0.0377, 0.7632], ["Ga", 0.4986, 0.1854, 0.8211], ["Ga", 0.988, 0.9118, 0.56], ["Ga", 0.3001, 0.0246, 0.8251], ["B", 0.3595, 0.8299, 0.2221], ["O", 0.2976, 0.5336, 0.3875], ["O", 0.3921, 0.5276, 0.1666], ["O", 0.2997, 0.6266, 0.6302], ["O", 0.1554, 0.2203, 0.6213], ["O", 0.3644, 0.3742, 0.5434], ["Ga", 0.7816, 0.1944, 0.8316], ["O", 0.5798, 0.6348, 0.732], ["Ga", 0.9728, 0.7682, 0.7907], ["O", 0.5832, 0.3601, 0.0921], ["Ga", 0.7177, 0.8403, 0.5132], ["Ga", 0.9931, 0.0085, 0.9144], ["Ga", 0.3414, 0.2112, 0.2957]]}, "run_times": ["r²SCAN and HSE06 on the channel's crystal in our DFT code (8 atoms): 8 s on 16 vCPUs (Intel Xeon).", "melt, quench and vibrations of the glass with PET-MAD, 6 runs (125 atoms): 2,130 to 3,550 s each on 4 vCPUs (AMD EPYC).", "r²SCAN relaxation of the glass in our DFT code, 6 runs (125 atoms): 171 to 814 s each on 16 vCPUs (AMD EPYC, Intel Xeon).", "levels of the glass in our DFT code, once with HSE06 and twice with dielectric-dependent PBE0, 6 runs (125 atoms): 427 to 790 s each on 16 vCPUs (AMD EPYC, Intel Xeon).", "melt and quench of the insulator on the channel with PET-MAD, 10 runs (300 atoms): 989 to 1,889 s each on 16 vCPUs (AMD EPYC).", "r²SCAN relaxation of the stack in our DFT code, 10 runs (396 atoms): 195 to 596 s each on 16 vCPUs (AMD EPYC, Intel Xeon)."]}